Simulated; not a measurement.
{"formula": "La6MgGe2", "space_group": "Immm", "property": "relaxed structure and formation energy", "method": {"name": "r²SCAN", "program": "dft", "known_error": "On alloys and other crystals with few anions or none in our tests, it missed measured formation enthalpies by 0.05 eV per atom and volumes by 1.5% on average. Its competing phases and elements may have used any of our builds. Put on one zero, their energies agreed within 0.13 meV per atom in nine of ten, but about one magnetic run in fifty ended in another state."}, "notes": ["A learned potential took the relaxation's first steps, and DFT finished it. No distortion of lower symmetry was looked for, except any that an order of spins or orbitals brings, so the crystal may be unstable against one.", "The hull is built from a list of measured and predicted phases of these elements, in the same method. Most of those were relaxed by a learned potential and then loosely by DFT, which in a few left the potential's cell as it was.", "The states at the Fermi level are averaged over about 0.1 eV.", "A label such as La1 counts that element's sites, in the structure's order.", "The formation energy is relative to double hcp La, hcp Mg and diamond Ge.", "Our list of phases has no other structure of this formula, so none was compared."], "caution": "Some of these results are doubtful; see the notes after them.", "structure": {"cell": {"a": 10.323, "b": 10.533, "c": 10.777}, "sites": [["La", "8l", 0, 0.2008, 0.2568], ["La", "8m", 0.3036, 0, 0.3329], ["La", "8n", 0.2752, 0.173, 0], ["Mg", "2a", 0, 0, 0], ["Mg", "2c", 0.5, 0.5, 0], ["Ge", "4g", 0, 0.3289, 0], ["Ge", "4j", 0.5, 0, 0.1179]], "relaxed_in": "r²SCAN", "before_relaxation": {"source": "a calculated one from the Alexandria database", "space_group": "Immm", "cell": {"a": 10.272, "b": 10.407, "c": 10.853}, "sites": [["La", "8l", 0, 0.203, 0.2544], ["La", "8m", 0.3014, 0, 0.3297], ["La", "8n", 0.2753, 0.1748, 0], ["Mg", "2a", 0, 0, 0], ["Mg", "2c", 0.5, 0.5, 0], ["Ge", "4g", 0, 0.3346, 0], ["Ge", "4j", 0.5, 0, 0.1188]]}}, "values": {"formation_energy_eV_per_atom": -0.484, "energy_above_hull_meV_per_atom": 60, "cohesive_energy_eV_per_atom": 4.16, "band_gap_eV": 0.0, "states_at_fermi_level_per_eV_per_atom": 0.83, "unenhanced_sommerfeld_coefficient_mJ_per_K2_per_mol_of_atoms": 1.95, "density_g_per_cm3": 5.69, "volume_Å3_per_atom": 32.55, "magnetic_order": "ferromagnetic", "kind_of_order_is_decided_in_this_method": true, "net_moment_μB_per_formula_unit": 0.95, "dimensions_of_bonding": 3, "is_polar": false, "nearest_neighbours_Å": {"Ge–Ge": 2.54, "La–Ge": 3.08, "La–Mg": 3.37}, "neighbours": {"La1": "2 Ge at 3.08 and 3.43 Å, 2 Mg at 3.37 and 3.48 Å and 8 La (2 at 3.74, 4 at 3.87 and 2 at 3.98 Å)", "La2": "3 Ge (1 at 3.08 and 2 at 3.26 Å), 10 La at 3.60 to 4.06 Å and 1 Mg at 3.61 Å", "La3": "3 Ge (2 at 3.21 and 1 at 3.28 Å), 2 Mg at 3.38 and 4.15 Å and 9 La at 3.65 to 4.03 Å", "Mg1": "8 La (4 at 3.38 and 4 at 3.48 Å) and 2 Ge at 3.46 Å", "Mg2": "12 La (4 at 3.37, 4 at 3.61 and 4 at 4.15 Å) [distorted icosahedron]", "Ge1": "8 La (2 at 3.08, 4 at 3.26 and 2 at 3.28 Å) and 1 Mg at 3.46 Å", "Ge2": "1 Ge at 2.54 Å and 8 La (2 at 3.08, 4 at 3.21 and 2 at 3.43 Å)"}, "lowest_mixture_of_other_formulas": [{"formula": "La7Ge3", "space_group": "P6_3mc", "share_of_atoms": 0.741, "formation_energy_eV_per_atom": -0.696, "structure_is_from": "Alexandria"}, {"formula": "LaMg", "space_group": "Pm-3m", "share_of_atoms": 0.198, "formation_energy_eV_per_atom": -0.125, "structure_is_from": "the Materials Project"}, {"formula": "La4Mg", "space_group": "I4/mmm", "share_of_atoms": 0.062, "formation_energy_eV_per_atom": -0.065, "structure_is_from": "the Materials Project"}], "energy_above_that_mixture_meV_per_atom": 60}, "notes_on_the_results": {"notes": ["DFT often gives a metal weak moments that the real one lacks, so this one's may not be real."]}, "run_times": {"relaxation_and_ground_state": ["The learned potential PET-MAD, first guess at the structure, which DFT may not use (18 atoms): 9 s on 4 vCPUs (AMD EPYC).", "r²SCAN single point (18 atoms, 16 k-points, spin-polarised): 94 s on 4 vCPUs (Intel Xeon).", "r²SCAN single point, 10 runs (18 atoms): from 9 s (96 k-points, light settings) to 7.6 min (96 k-points, spin-polarised, light settings) on 16 vCPUs, summing to 18 min.", "r²SCAN relaxation, 2 runs (18 atoms, 72 k-points): 20 s (5 steps) and 3.0 min (spin-polarised, 7 steps) on 16 vCPUs.", "r²SCAN single point with band energies (18 atoms, 192 k-points, bands at 90 k-points, spin-polarised): 3.7 min on 16 vCPUs (Intel Xeon).", "Together these used 6.9 vCPU-hours."]}}